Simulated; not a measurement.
{"formula": "C10H8CdClN3O2", "space_group": "P-1", "property": "surface energy and band edges", "of": {"face": "(1 0 0)", "termination": "half a plane of H, with H at 0.10 Å beneath it as cut"}, "method": {"name": "r²SCAN+rVV10 on a slab, with HSE06 for the band edges that are marked so", "program": "dft", "known_error": "In our tests on ten faces, ionisation energies were on average 0.4 eV off in HSE06 and 0.8 in r²SCAN, and up to 1.1 and 1.7 too low (MgO), and seven faces' affinities 0.3 and 0.4 eV off on average, and up to 0.9 and 1.2; the surface energy is untested."}, "notes": ["Layers, chains or molecules can stay where the learned potential left them, with forces under the limit, so the outer atoms' moves are unsure.", "The cut leaves half of one plane on each side, and a face that ends in a whole plane can have very different values.", "The cut breaks no bond between nearest neighbours.", "The slab is bare and stoichiometric. A learned potential (PET-OMat) chose its cut and starting positions, from which r²SCAN+rVV10 relaxed it, with its middle held. A reconstruction may have been missed.", "The remaining notes are on the crystal's structure and ground state.", "The gap in r²SCAN+rVV10 is typically 20 to 30% too narrow, by our tests."], "structure": {"cell": {"a": 7.847, "b": 8.47, "c": 9.023, "alpha": 88.19, "beta": 75.82, "gamma": 70.32}, "sites": [["Cd", "2i", 0.0569, 0.303, 0.3754], ["C", "2i", 0.0629, 0.2761, 0.0224], ["C", "2i", 0.0916, 0.7772, 0.8968], ["C", "2i", 0.1116, 0.2773, 0.8635], ["C", "2i", 0.2139, 0.8344, 0.9524], ["C", "2i", 0.2431, 0.0111, 0.4802], ["C", "2i", 0.2633, 0.3249, 0.7933], ["C", "2i", 0.3024, 0.3692, 0.0404], ["C", "2i", 0.3309, 0.8672, 0.8231], ["C", "2i", 0.3527, 0.849, 0.5417], ["C", "2i", 0.362, 0.3708, 0.8827], ["O", "2i", 0.0968, 0.111, 0.5654], ["O", "2i", 0.3108, 0.0371, 0.344], ["N", "2i", 0.1328, 0.7751, 0.7437], ["N", "2i", 0.1569, 0.323, 0.1091], ["N", "2i", 0.2783, 0.829, 0.701], ["H", "2i", 0.0346, 0.2395, 0.7953], ["H", "2i", 0.2162, 0.8519, 0.0698], ["H", "2i", 0.3017, 0.3289, 0.6699], ["H", "2i", 0.3568, 0.7424, 0.4741], ["H", "2i", 0.3715, 0.4067, 0.1164], ["H", "2i", 0.4458, 0.9143, 0.8064], ["H", "2i", 0.4816, 0.4081, 0.831], ["H", "2i", 0.4956, 0.8457, 0.5284], ["Cl", "2i", 0.2373, 0.4932, 0.424]], "relaxed_in": "r²SCAN+rVV10", "starting_structure": "a measured one from the Crystallography Open Database", "slab": {"atoms": 150, "thickness_A": 21.5, "surface_cell": {"a": 9.02, "b": 8.47, "gamma": 91.8}}}, "values": {"surface_energy_J_per_m2": 0.13, "ionisation_energy_eV": 5.55, "electron_affinity_eV": 2.52, "ionisation_energy_hse06_eV": 5.97, "electron_affinity_hse06_eV": 2.16, "gap_at_face_eV": 3.02, "tensile_surface_stress_averaged_over_directions_N_per_m": 0.0, "outer_atoms_move_out_from_slab_middle_A": {"H": 0.02}}, "ground_state": {"method": "r²SCAN+rVV10", "program": "dft", "energy_above_hull_meV_per_atom": 212, "magnetic_order": "none"}, "run_times": {"this_property": ["The learned potential PET-OMat, first guess at the structure, which DFT may not use (50 atoms): 16 s on 4 vCPUs (Intel Xeon).", "The learned potential PET-OMat, screening and relaxations of candidate slabs, 5 runs: from 14 s (at most 128 atoms) to 20 min (at most 200 atoms, 6 faces) on 16 vCPUs (AMD EPYC), summing to 50 min.", "r²SCAN+rVV10 relaxation in a fixed cell, 5 runs (cell with vacuum): from 55 s (100 atoms, 4 k-points, 10 steps) to 4.9 min (200 atoms, 2 k-points, 17 steps) on 16 vCPUs, summing to 9.6 min.", "r²SCAN+rVV10 single point, 10 runs: from 11 s (50 atoms, 32 k-points) to 69 s (150 atoms, 9 k-points, cell with vacuum) on 16 vCPUs, summing to 4.8 min.", "r²SCAN+rVV10 single point with band energies, 4 runs: from 7 s (50 atoms, 12 k-points, bands at 1 k-point) to 92 s (150 atoms, 9 k-points, bands at 17 k-points, cell with vacuum) on 16 vCPUs, summing to 2.9 min.", "HSE06 single point with band energies (50 atoms, 12 k-points, bands at 3 k-points): 44 s on 16 vCPUs (Intel Xeon).", "HSE06 single point, 2 runs (100 atoms, 4 k-points, cell with vacuum): 63 to 69 s each on 16 vCPUs (AMD EPYC).", "Together these used 19 vCPU-hours.", "These runs were for 3 cuts of its faces together."]}}